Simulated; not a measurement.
{"formula": "CaY3Ti4O12", "space_group": "P1", "property": "electronic permittivity and Born charges", "method": {"name": "HSE06 perturbation theory, with the ions held, on the structure from r²SCAN+U (U = 1.4 eV on Ti), in its magnetic order", "program": "dft", "known_error": "In our tests of HSE06 on 15 magnetic insulators, beside four in which it gave no value or didn't finish, the electronic permittivity was typically 6% from the measured one, and no crystal's mean error was much over 10%, except in two compounds of Eu, whose values were 20 and 51% too high."}, "notes": ["The indices and the reflectance, at normal incidence, hold well below the gap and above the vibrations, and the polarisability is by Clausius and Mossotti's relation. A single permittivity is a mean over directions, and the single index and the reflectance follow from the mean electronic permittivity. The principal indices are listed lowest first, and the birefringence is their spread.", "Tensors have x along a and y in the plane of a and b, and a Born tensor is that of the atom at its site's listed position, with a row for each direction of the field. An element's sites are numbered in the structure's order.", "The structure's stability wasn't tested in HSE06.", "The remaining notes are on the crystal's structure and ground state.", "r²SCAN+U can choose the wrong magnetic order, or give one to a crystal that really has none.", "A U can give moments to a compound with one d electron that really has none, as it does the metal SrVO₃, and VO₂, whose ions really pair.", "With a U, an order of the d orbitals can distort a crystal far more than it really does."], "caution": "Some of these results are doubtful; see the notes after them.", "values": {"electronic_permittivity": 4.95, "refractive_index": 2.23, "principal_refractive_indices": [2.2, 2.209, 2.268], "birefringence": 0.069, "reflectance_below_the_gap": 0.144, "electronic_polarisability_Å3_per_formula_unit": 31.4, "electronic_permittivity_tensor": [[4.98, 0.14, 0.02], [0.14, 5.03, 0], [0.02, 0, 4.85]], "born_charges_e": [{"site": "Ca", "mean": 2.46, "tensor": [[2.61, -0.2, 0], [-0.09, 2.38, -0.03], [-0.11, -0.02, 2.37]]}, {"site": "Y1", "mean": 3.83, "tensor": [[3.77, 0.13, 0.06], [0.2, 3.95, -0.08], [0.15, 0.15, 3.76]]}, {"site": "Y2", "mean": 3.88, "tensor": [[3.81, 0.23, 0.02], [0.18, 4.02, 0.02], [0.1, 0.07, 3.79]]}, {"site": "Y3", "mean": 3.89, "tensor": [[4.15, -0.42, 0.01], [-0.19, 3.8, -0.01], [-0.16, -0.03, 3.71]]}, {"site": "Ti1", "mean": 3.73, "tensor": [[3.96, 0.49, -0.46], [0.73, 3.85, -0.33], [-0.11, -0.08, 3.38]]}, {"site": "Ti2", "mean": 5.77, "tensor": [[5.53, -0.23, 0.55], [0.44, 6.08, 0.28], [-0.35, 0.57, 5.69]]}, {"site": "Ti3", "mean": 3.74, "tensor": [[4.14, -0.32, 0.22], [-0.57, 3.54, -0.15], [-0.13, -0.1, 3.53]]}, {"site": "Ti4", "mean": 3.75, "tensor": [[3.56, 0.11, 0.36], [-0.11, 3.37, 0.07], [0.68, 0.32, 4.32]]}, {"site": "O1", "mean": -2.62, "tensor": [[-2.43, 0.34, -0.12], [0.47, -1.99, 0], [-0.19, -0.16, -3.43]]}, {"site": "O2", "mean": -2.5, "tensor": [[-2.78, -0.68, 0], [-0.84, -2.74, 0.09], [-0.13, 0.03, -1.99]]}, {"site": "O3", "mean": -2.54, "tensor": [[-3.03, -0.95, -0.1], [-1.08, -2.75, -0.15], [0.03, -0.1, -1.86]]}, {"site": "O4", "mean": -2.51, "tensor": [[-2.72, 0.58, -0.16], [0.76, -2.79, -0.16], [-0.14, -0.17, -2.03]]}, {"site": "O5", "mean": -2.62, "tensor": [[-2.47, 1.02, -0.16], [0.85, -3.42, 0.43], [0.01, 0.25, -1.97]]}, {"site": "O6", "mean": -2.72, "tensor": [[-2.42, -0.38, 0.25], [-0.47, -2.02, -0.07], [0.37, -0.28, -3.72]]}, {"site": "O7", "mean": -2.58, "tensor": [[-1.94, -0.18, 0.27], [-0.27, -1.94, -0.11], [0.51, -0.5, -3.84]]}, {"site": "O8", "mean": -2.61, "tensor": [[-2.62, 0.95, -0.33], [0.64, -3.13, 0.34], [-0.18, 0.29, -2.09]]}, {"site": "O9", "mean": -2.53, "tensor": [[-2.79, 0.61, -0.12], [0.56, -2.74, -0.04], [-0.05, -0.13, -2.06]]}, {"site": "O10", "mean": -2.64, "tensor": [[-3.01, -0.71, -0.29], [-0.9, -2.91, 0.02], [-0.26, 0.09, -1.99]]}, {"site": "O11", "mean": -2.58, "tensor": [[-2.82, -0.63, 0.19], [-0.65, -2.9, -0.14], [0.23, -0.1, -2.02]]}, {"site": "O12", "mean": -2.58, "tensor": [[-2.5, 0.24, -0.19], [0.32, -1.67, 0], [-0.28, -0.11, -3.57]]}]}, "structure": {"cell": {"a": 5.355, "b": 5.631, "c": 7.667, "alpha": 89.85, "beta": 89.94, "gamma": 89.98}, "sites": [["Ca", "1a", 0, 0, 0], ["Y", "1a", 0.4662, 0.5074, 0.9986], ["Y", "1a", 0.5052, 0.3702, 0.5043], ["Y", "1a", 0.968, 0.8672, 0.5053], ["Ti", "1a", 0.4833, 0.9393, 0.7532], ["Ti", "1a", 0.4843, 0.9397, 0.249], ["Ti", "1a", 0.9883, 0.4352, 0.7537], ["Ti", "1a", 0.9877, 0.4359, 0.2501], ["O", "1a", 0.0998, 0.4756, 0.4961], ["O", "1a", 0.1874, 0.7451, 0.8003], ["O", "1a", 0.1966, 0.7422, 0.1983], ["O", "1a", 0.2998, 0.2571, 0.7993], ["O", "1a", 0.3094, 0.2428, 0.1979], ["O", "1a", 0.3671, 0.9809, 0.495], ["O", "1a", 0.5866, 0.8998, 0.0111], ["O", "1a", 0.6792, 0.6468, 0.3174], ["O", "1a", 0.6844, 0.6281, 0.6989], ["O", "1a", 0.7817, 0.1301, 0.3178], ["O", "1a", 0.7869, 0.1276, 0.6937], ["O", "1a", 0.8704, 0.4063, 0.0095]], "relaxed_in": "r²SCAN+U (U = 1.4 eV on Ti)", "starting_structure": "a calculated one from the Materials Project"}, "ground_state": {"method": "r²SCAN+U", "program": "dft", "energy_above_hull_meV_per_atom": 0, "magnetic_order": "ferrimagnetic", "kind_of_order_is_decided_in_this_method": false}, "notes_on_the_results": {"notes": ["Where the gap without exact exchange is narrow or closed, as it is here, HSE06's electronic permittivity can be far off.", "The remaining notes are on the crystal's structure and ground state.", "The crystal's relaxation began in space group Pm with 20 atoms in the primitive cell, and didn't keep that symmetry.", "Against the structure on which the magnetic orders were first compared, the lowest one's relaxation shifts atoms by up to 0.09 Å."]}, "run_times": {"this_property": ["HSE06 single point (20 atoms, 36 k-points, spin-polarised): 13 min on 16 vCPUs (Intel Xeon).", "HSE06 DFPT permittivity and Born charges with their ground state (20 atoms, 36 k-points, further k-points of its own for the field's response, spin-polarised): 22 min on 32 vCPUs (Intel Xeon).", "Together these used 15 vCPU-hours."]}}